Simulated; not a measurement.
{"formula": "ScAu4Al3", "space_group": "R-3m", "property": "Bader charges", "method": {"name": "r²SCAN, with Bader's analysis of the density", "program": "our DFT code", "known_error": "In our tests on over 100 crystals, our DFT code's and VASP's mean charges of an element differed by 0.01 e in the median, and by about 0.3 e at most, in perchlorates, where our DFT code's match a calculation with all the electrons."}, "notes": ["Sites are numbered by element in the order of the structure's list, and are given only where an element's atoms differ by 0.05 e or more.", "A Bader charge is not an oxidation state: in a salt it's usually smaller, and in an alloy it also counts how the atoms share the space.", "Our own script averages the atoms' charges, and gives any maximum of the density on a bond between two like atoms of a non-metal or metalloid to those atoms.", "Electrons between the atoms, as in an electride, count as an atom's unless the density has a maximum there.", "The values leave out spin–orbit coupling."], "structure": {"cell": {"a": 4.422, "c": 24.195}, "sites": [["Sc", "3a", 0, 0, 0], ["Au", "6c", 0, 0, 0.1294], ["Au", "6c", 0, 0, 0.39], ["Al", "3b", 0, 0, 0.5], ["Al", "6c", 0, 0, 0.2539]], "relaxed_in": "r²SCAN", "starting_structure": "a calculated one from the Alexandria database"}, "values": {"mean_charges_e": {"Sc": 1.63, "Au": -1.73, "Al": 1.76}, "charges_of_unlike_sites_e": {"Au1": -1.42, "Au2": -2.03, "Al1": 1.93, "Al2": 1.67}, "mean_basin_volumes_Å3": {"Sc": 10.9, "Au": 25.6, "Al": 7.7}}, "ground_state": {"method": "r²SCAN", "program": "our DFT code", "energy_above_hull_meV_per_atom": 103, "magnetic_order": "none"}, "run_times": {"this_property": ["Our DFT code, r²SCAN single point with Bader charges (8 atoms, 722 k-points): 33 s on 4 vCPUs (Intel Xeon)."]}}